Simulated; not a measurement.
{"material": "amorphous Ta₄₈Ti₂₇La₂₅ oxide", "nominal_atomic_percent": {"La": 8.03, "O": 67.9, "Ta": 15.41, "Ti": 8.67}, "how_its_cells_were_made": "The learned potential PET-MAD-S 1.6 cooled 6 melts of about 102 atoms (starting temperature 4000 to 4400 K) at 88 to 97 K/ps, with its pressure corrected to DFT's, to 45% of their starting temperature, and then to 300 K in a few ps. VASP, in r²SCAN+rVV10 without spin, then relaxed each glass's atoms and volume at 0 K. Springs kept the hot anions from pairing. So fast a quench leaves more disorder than a real glass has, and the composition may really crystallise or unmix.", "cell": "Number 3 of 6. One cell's values scatter about the glass's.", "atoms_in_the_cell": {"La": 9, "O": 69, "Ta": 15, "Ti": 9}, "structure": {"method": "A learned potential's quench, last relaxed in r²SCAN+rVV10 by our DFT code.", "cubic_cell_side_angstrom": 11.049, "positions_angstrom": {"La": [[4.71, 6.41, 5.8], [9.22, 0.84, 4.75], [8.22, 7.2, 4.8], [2.39, 4.73, 2.09], [5.43, 2.22, 4.8], [2.85, 8.49, 1.13], [9.6, 3.06, 10.43], [7.91, 6.63, 9.83], [3.58, 0.9, 8.38]], "O": [[10.88, 6.54, 8.3], [5.59, 0.1, 9.37], [10.31, 7.85, 2.85], [1.02, 3.44, 3.86], [8.64, 7.78, 7.71], [8.86, 1.88, 1.65], [3.5, 9.71, 9.45], [2.26, 7.48, 9.85], [7.09, 5.92, 6.4], [0.95, 6.01, 3.78], [7.84, 1.02, 10.18], [2.56, 1.27, 10.46], [5.14, 0.58, 0.81], [1.59, 9.14, 2.95], [5.52, 4.08, 6.58], [3.51, 4.08, 4.65], [5.61, 1.07, 6.91], [4.8, 7.85, 10.66], [2.59, 7.79, 5.18], [4.54, 2.95, 9.57], [10.73, 9.49, 9.03], [6.28, 1.49, 2.78], [0.98, 6.56, 1.13], [8.79, 0.87, 7.46], [11.0, 4.1, 1.56], [5.07, 8.84, 2.2], [7.04, 2.83, 8.26], [9.67, 10.24, 0.76], [0.87, 4.49, 6.14], [4.8, 10.79, 4.26], [9.03, 9.75, 3.7], [4.26, 3.27, 1.23], [9.44, 5.54, 3.24], [3.59, 5.31, 10.87], [7.21, 10.41, 1.7], [6.18, 5.71, 0.86], [7.1, 8.78, 10.11], [0.25, 0.67, 3.28], [5.64, 5.24, 9.31], [10.15, 10.03, 6.51], [10.59, 1.07, 9.33], [3.46, 5.54, 7.87], [6.78, 3.09, 0.29], [6.11, 8.36, 5.3], [9.44, 4.74, 5.94], [4.02, 9.96, 6.71], [1.32, 10.09, 5.14], [2.0, 2.25, 2.02], [2.64, 1.39, 4.76], [0.21, 1.74, 6.36], [3.8, 6.61, 2.36], [9.19, 7.61, 0.69], [9.79, 2.93, 3.77], [6.72, 9.89, 7.64], [8.85, 4.58, 8.34], [7.15, 0.07, 5.08], [3.23, 10.99, 2.18], [0.04, 1.49, 0.65], [1.31, 9.87, 10.96], [7.41, 7.8, 2.57], [7.62, 2.89, 5.45], [1.47, 8.29, 7.54], [9.34, 5.27, 0.03], [6.03, 5.98, 3.83], [10.61, 7.65, 5.61], [1.6, 10.77, 7.84], [5.02, 7.68, 8.12], [0.28, 3.75, 8.92], [3.13, 2.93, 7.14]], "Ta": [[10.7, 4.84, 7.64], [7.23, 1.34, 1.06], [5.7, 6.87, 2.25], [8.73, 9.14, 1.99], [10.83, 0.43, 7.57], [7.57, 4.14, 6.82], [3.9, 6.57, 9.52], [10.35, 8.33, 7.51], [7.11, 0.95, 8.35], [5.85, 10.11, 5.89], [5.57, 9.2, 9.24], [2.14, 3.11, 5.44], [10.25, 6.16, 1.5], [3.41, 1.55, 0.96], [0.78, 7.82, 4.11]], "Ti": [[10.5, 4.48, 4.36], [5.32, 10.63, 2.48], [2.4, 9.25, 6.3], [0.02, 2.4, 2.31], [1.77, 9.19, 9.24], [10.91, 10.98, 10.8], [5.34, 4.15, 10.94], [1.85, 0.01, 3.62], [4.47, 4.0, 8.08]]}}, "density": {"method": "The volume that VASP's r²SCAN+rVV10 gave after the learned potential's quench.", "known_error": "It was 4% from the measured density (root mean square) in 45 oxide glasses and dense films.", "g_per_cm3": 6.77}, "thermal_conductivity": {"method": "Calculated by the harmonic theory of Allen and Feldman, in r²SCAN+rVV10 without spin, by our plane-wave PAW DFT code. That relaxed the cell's atoms again at its volume, to 0.003 eV/Å, and found its force constants by perturbation theory, at 500 eV and Γ. They were interpolated to 4×4×4 wavevectors, with the long-ranged forces of the Born charges. A mode's diffusivity sums its couplings to the others by the heat flux, and we gave that sum's delta function a Gaussian's standard deviation of 1.1 meV, which is four spacings of the lower half of the modes. The modes have Bose–Einstein statistics, and the structure is frozen at every temperature. Anharmonicity, the long free paths of sound waves, any electrons' heat and a film's interfaces are left out.", "known_error": "It usually reads low, and it failed its check on films. For about 55 bulk oxide glasses at room temperature, it gave a median 0.8 of the measured value, and 0.65 to 1.1 for eight in ten. About a quarter of those were measured as diffusivities, which we multiplied by our own heat capacities. For 19 oxide and nitride films the median was 0.8 too, but that range was 0.5 to 1.6, and it predicted the changes between one laboratory's films no better than assuming none. In–Zn and In–Ga–Zn oxides read 0.45 to 0.75, and no oxide of Hf or Zr could be checked. Other temperatures are nearly unchecked, and the cold values can be much lower still, as Si₃N₄'s was at 100 K.", "at_300_k_w_per_m_k": 0.792, "along_x_y_and_z_at_300_k_w_per_m_k": [0.744, 0.88, 0.752], "by_temperature_w_per_m_k": {"100 K": 0.398, "150 K": 0.547, "200 K": 0.656, "250 K": 0.735, "300 K": 0.792, "400 K": 0.864, "500 K": 0.905, "600 K": 0.93}}, "dielectric_response": {"method": "Perturbation theory in r²SCAN+rVV10 by our DFT code, on a shifted 2×2×2 mesh, with the ions' part from the harmonic modes at Γ. One soft mode can dominate that part in a cell.", "known_error": "These weren't themselves checked against measurements. In 356 oxide cells both constants were a median 2% above those of a method in VASP, whose static constant erred by about 25% against measured oxides. That one was 1.6 to 1.8 times too high for five of nine films with much La or Zr, and only 0.4 to 0.6 of the four highest measured constants, those of Nb₂O₅, SrTa₂O₆, LaLuO₃ and a bismuth borate.", "electronic_dielectric_constant": 4.62, "static_dielectric_constant": 24.5, "mean_born_charges_e": {"La": 4.45, "O": -2.51, "Ta": 5.87, "Ti": 4.99}}, "run_times": ["r²SCAN+rVV10 relaxation, perturbation theory with a field and Allen–Feldman sums in our DFT code (102 atoms): 634 s on 16 vCPUs (AMD EPYC)."]}